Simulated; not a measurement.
{"formula": "Sb2S3", "space_group": "Pnma", "property": "sound speeds, the Debye temperature, and rough estimates of the thermal conductivity", "method": {"name": "Christoffel's equation for sound, starting from the crystal as relaxed in optB88-vdW", "program": "VASP 6.6.1", "run_in": "optB88-vdW", "by_quantity": ["Debye temperature, longitudinal speed of sound, transverse speed of sound: optB88-vdW, from the elastic constants"], "in_general": "The elastic constants, from strained cells in the ground state's own method, give the speeds and the Debye temperature. Cahill's model gives the conductivity of a glass, and Slack's formula a rough one for the crystal, with no scattering calculated and the anharmonicity guessed from Poisson's ratio. In our test on 51 measured crystals, with r²SCAN's elastic constants, Slack's was typically off by a factor of 2.6, either way. The ground state's own program gives the stresses. Our own scripts fit the elastic constants to them, and apply the published formulas."}, "notes": ["Its strongest bonds join up in one direction at most, so the forces between its chains, molecules, ions or lone atoms set most of its speeds. Vibrations, which are left out, would soften those forces."], "values": {"longitudinal_sound_speed_of_a_polycrystal_in_km/s": 3.3, "shear_sound_speed_of_a_polycrystal_in_km/s": 1.83, "Debye_mean_of_the_sound_speeds_in_km/s": 1.96, "highest_sound_speed_in_any_direction_in_km/s": 4.46, "lowest_sound_speed_in_any_direction_in_km/s": 1.18, "acoustic_impedance_of_a_polycrystal_in_MRayl": 14.8, "Debye_temperature_from_the_elastic_constants_in_K": 199, "least_lattice_thermal_conductivity_at_300_K_by_Cahill's_model_in_W/(m_K)": 0.44, "lattice_thermal_conductivity_at_300_K_by_Slack's_formula_in_W/(m_K)": 0.8}, "structure": {"cell": {"a": 11.513, "b": 3.893, "c": 11.209}, "sites": [["Sb", "4c", 0.0265, 0.25, 0.1728], ["Sb", "4c", 0.3506, 0.25, 0.9645], ["S", "4c", 0.0498, 0.25, 0.6251], ["S", "4c", 0.2076, 0.25, 0.308], ["S", "4c", 0.3757, 0.25, 0.5591]], "relaxed_in": "optB88-vdW", "starting_structure": "a measured one from the Crystallography Open Database"}, "notes_on_the_results": {"notes": ["Sound, from the elastic constants by VASP's optB88-vdW: in a polycrystal 3.30 km/s lengthwise and 1.83 in shear, from a bulk modulus of 28.9 GPa, a shear modulus of 15.1 GPa and a density of 4.49 g/cm³. Its acoustic impedance is 14.8 MRayl.", "The three waves' speeds in km/s are 2.67, 1.79 and 1.18 along a; 4.46, 2.53 and 1.18 along b; 3.31, 2.53 and 1.79 along c. Over all directions they range from 1.18 to 4.46.", "Debye temperature: 199 K, from a mean speed of 1.96 km/s, which is over the single crystal's directions and weights the slowest waves most.", "Cahill's model gives 0.44 W/(m K) at 300 K for the conductivity that its lattice would have as a glass, which is roughly the least that it could have.", "Slack's formula gives 0.83 W/(m K) at 300 K, for 20 atoms in the primitive cell and a Grüneisen parameter of 1.64, which is only guessed from Poisson's ratio, 0.28. No scattering of phonons was calculated."]}, "run_times": {"this_calculation": ["The learned potential PET-OMat, finite-difference Hessian to precondition DFT's relaxation, 7 runs (20 atoms): 10 to 13 s each on 4 vCPUs (Intel Xeon), summing to 77 s.", "VASP, optB88-vdW relaxation in a fixed cell for the elastic constants, 7 runs (20 atoms, 40 k-points): from 3.9 min (2 steps) to 11 min (4 steps) on 32 vCPUs, summing to 53 min.", "Together these used 29 vCPU-hours."]}}